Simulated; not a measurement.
{"formula": "KAg2OsCl8", "space_group": "P-1", "property": "band gap", "method": {"name": "HSE06, without phonons or spin–orbit coupling", "program": "dft", "known_error": "In our one test on a magnet of a 4d or 5d metal HSE06's gap was about 2 eV wider than the measured one, and in 44 magnetic insulators of 3d metals it missed by 0.7 eV on average."}, "notes": ["Whether the gap is direct is judged in the zone of the magnetic cell, which is twice as large as the crystal's primitive cell and folds its bands.", "HSE06 with spin–orbit coupling isn't set up here for magnets.", "Spin–orbit coupling, which is left out, may change this gap.", "The remaining notes are on the crystal's structure and ground state.", "The ground state's two gaps alone don't show whether spin–orbit coupling has inverted the bands.", "The magnetic orders were compared without spin–orbit coupling, which is strong on Os, and can change which is lowest.", "r²SCAN+rVV10 can choose the wrong magnetic order, or give one to a crystal that really has none."], "caution": "The crystal's structure or ground state is in some doubt; see the notes after the results.", "structure": {"cell": {"a": 5.825, "b": 6.489, "c": 8.41, "alpha": 91.37, "beta": 91.78, "gamma": 112.3}, "sites": [["K", "1a", 0, 0, 0], ["Ag", "2i", 0.0351, 0.5186, 0.2227], ["Os", "1b", 0, 0, 0.5], ["Cl", "2i", 0.2144, 0.7649, 0.4874], ["Cl", "2i", 0.2563, 0.2317, 0.318], ["Cl", "2i", 0.2687, 0.2133, 0.702], ["Cl", "2i", 0.3017, 0.7023, 0.9831]], "relaxed_in": "r²SCAN+rVV10", "starting_structure": "a calculated one from the Alexandria database"}, "values": {"band_gap_eV": 0.56, "gap_type": "indirect", "least_direct_gap_eV": 0.64, "band_gap_with_spin_orbit_eV": null}, "ground_state": {"method": "r²SCAN+rVV10", "program": "dft", "energy_above_hull_meV_per_atom": 66, "band_gap_eV": 0.11, "band_gap_with_spin_orbit_eV": 0.06, "magnetic_order": "antiferromagnetic"}, "notes_on_the_results": {"notes": ["The remaining notes are on the crystal's structure and ground state.", "The crystal's strongest bonds, judged by their lengths, formed layers before its relaxation, and now form a three-dimensional network."]}, "run_times": {"this_property": ["HSE06 single point with band energies, 3 runs (24 atoms, 12 k-points, bands at 7 k-points, spin-polarised): 88 s to 2.1 min each on 16 vCPUs (Intel Xeon), summing to 5.3 min.", "PBEsol+U single point, 6 runs (24 atoms, 6 k-points, spin-polarised): 19 to 32 s each on 4 vCPUs (Intel Xeon), summing to 2.6 min.", "PBEsol+U search for the lowest filling of the orbitals (24 atoms, 6 k-points, spin-polarised, light settings): 3.2 min on 4 vCPUs (Intel Xeon).", "Together these used 1.8 vCPU-hours."]}}